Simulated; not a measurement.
{"formula": "Co4Si", "space_group": "I4/m", "property": "surface energy and work function", "of": {"face": "(1 1 0)", "terminations": ["Co, with Co at 0.80 Å and Co at 1.53 Å beneath it as cut", "Si, with Co at 0.77 Å beneath it as cut"]}, "method": {"name": "r²SCAN on a slab", "program": "dft", "known_error": "In our r²SCAN tests on four faces of Fe and Ni, work functions were 0.25 to 1.0 eV too low, and Fe's mean surface energy matched measurement; other magnets' are untested."}, "notes": ["The slab was started in the crystal's magnetic order, and no other was tried at the face.", "The surface stress is rough: in our test on one face of a metal, it went from 0.8 to 1.9 N/m with the mesh and the thickness.", "The moments are sizes, for each element's outermost atoms, however deep those lie. Each is within a sphere whose radius is about 0.4 of its atom's shortest bond, so a change in that bond at the face changes the value by that alone.", "The cut breaks 43.0 Co–Si (2.43 to 2.51 Å) and 28.7 Co–Co (2.48 Å) bonds per nm², for the two new faces together.", "The slab's two sides differ, so its energy and stress are their means, and any pair of numbers is in the order of the terminations.", "The slab is bare and stoichiometric. A learned potential (PET-OMat) chose its cut and starting positions, from which r²SCAN relaxed it, with its middle held. A reconstruction may have been missed, and no other thickness was tried.", "The remaining notes are on the crystal's structure and ground state.", "r²SCAN puts the magnetic metals Cr, Fe and Co too low in energy beside many of their compounds, so one that has been made can seem unstable, most of all where that element is among its competing phases.", "r²SCAN can give a metal moments that are too large, or that the real one lacks, and can choose the wrong order."], "caution": "The crystal's structure or ground state is in some doubt; see the notes after the results.", "values": {"mean_surface_energy_J_per_m2": 2.28, "work_function_eV": [4.29, 4.91], "mean_tensile_surface_stress_averaged_over_directions_N_per_m": 2.4, "outer_atoms_move_out_from_slab_middle_A": [{"Co": -0.14}, {"Si": -0.33}], "moment_within_spheres_of_topmost_atoms_μB": [{"Co": 2.17}, {"Co": 1.64}], "their_moment_within_spheres_in_the_crystal_μB": [{"Co": 1.68}, {"Co": 1.68}]}, "structure": {"cell": {"a": 5.488, "c": 3.594}, "sites": [["Co", "8h", 0.1972, 0.3969, 0], ["Si", "2a", 0, 0, 0]], "relaxed_in": "r²SCAN", "starting_structure": "a calculated one from the Alexandria database", "slab": {"atoms": 15, "thickness_A": 11.6, "surface_cell": {"a": 3.59, "b": 4.28, "gamma": 65.2}}}, "ground_state": {"method": "r²SCAN", "program": "dft", "energy_above_hull_meV_per_atom": 84, "magnetic_order": "ferromagnetic"}, "notes_on_the_results": {"notes": ["Another cut of this face gives 2.26 J/m².", "The remaining notes are on the crystal's structure and ground state.", "Another structure of this formula, one from Alexandria in space group P-1, lies 11 meV per atom below the crystal."]}, "run_times": {"this_property": ["The learned potential PET-OMat, first guess at the structure, which DFT may not use (5 atoms): 12 s on 4 vCPUs (AMD EPYC).", "The learned potential PET-OMat, screening and relaxations of candidate slabs, 3 runs (at most 96 atoms): from 38 s (1 face) to 1.7 min (15 faces) on 16 vCPUs (AMD EPYC), summing to 3.0 min.", "r²SCAN relaxation in a fixed cell, 6 runs (spin-polarised, cell with vacuum): from 98 s (15 atoms, 121 k-points, 6 steps) to 7.6 min (40 atoms, 45 k-points, 8 steps) on 16 vCPUs, summing to 21 min.", "r²SCAN single point, 11 runs (spin-polarised): from 53 s (5 atoms, 3,718 k-points) to 7.6 min (40 atoms, 91 k-points, cell with vacuum) on 16 vCPUs (Intel Xeon), summing to 34 min.", "Together these used 16 vCPU-hours.", "These runs were for 6 cuts of its faces together."]}}